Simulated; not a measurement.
{"formula": "MgCd3Te4", "space_group": "P-43m", "property": "point defect", "of": {"defect": "Li on Cd's site"}, "method": {"name": "HSE06 supercell at one k-point, with the atoms held where r²SCAN+rVV10 left them after a search in PBEsol, and corrected for its size", "program": "VASP 6.6.1, with our DFT code for the band gap and the permittivities, and pydefect 0.10.1 for the correction", "known_error": "Only two deep acceptors' levels were checked, which were 0.06 and 0.13 eV deeper than measured; it binds localised holes less deeply than our study in r²SCAN, by up to 2 eV in the widest gaps."}, "notes": ["Charges from +1 to −1 were calculated, in a supercell of 48 atoms whose images lie 11.3 Å apart. There, at one mean-value k-point, away from Γ, VASP relaxed eight defect structures with PBEsol, and then, with r²SCAN+rVV10, the best at each charge that the defect held. A relaxation stops, often at its first step in the second functional, once it is predicted to gain under 4 meV more in the first or 8 meV in the second, and that gain is counted. One that runs out of steps may have up to 50 meV left. The size correction (after Kumagai and Oba) uses a static permittivity of 9.5.", "This Li has no valence electron left to give once the defect's charge is −1, so at +1 the further holes are on the host's atoms, some of which may have formed a new bond. Only the nearest neighbours are listed, so longer bonds may be left out.", "The remaining notes are on the crystal's structure and ground state.", "The gap in r²SCAN+rVV10 is typically 20 to 30% too narrow, by our tests.", "With spin–orbit coupling a gap in r²SCAN+rVV10 is usually too narrow, so it needn't be nearer the real one than the gap without."], "caution": "Some of these results are doubtful; see the notes after them.", "values": {"host_band_gap_eV": 2.0, "stable_charges": [1, 0, -1], "further_charges_may_be_stable": true, "transition_levels": [{"charges": "+1/0", "above_valence_band_eV": 0.06, "below_conduction_band_eV": 1.94}, {"charges": "0/-1", "above_valence_band_eV": 0.11, "below_conduction_band_eV": 1.89, "kind": "shallow acceptor"}]}, "structure": {"cell": {"a": 6.496}, "sites": [["Mg", "1a", 0, 0, 0], ["Cd", "3c", 0, 0.5, 0.5], ["Te", "4e", 0.2472, 0.2472, 0.2472]], "relaxed_in": "r²SCAN+rVV10", "starting_structure": "an ordered model of a disordered alloy, made by putting other elements into a structure from the Materials Project or the Crystallography Open Database and relaxing it with the learned potential PET-OMat"}, "ground_state": {"method": "r²SCAN+rVV10", "program": "our DFT code", "energy_above_hull_meV_per_atom": 2, "magnetic_order": "none"}, "repeats": [{"of": "the study of a defect in HSE06", "report": ["Our DFT code repeated one HSE06 run for each charge that counts, on the structure that was picked from VASP's runs, with its own PAW files. Counting from the valence-band top, it has (+1/0) at 0.03 eV (0.06 eV); (0/−1) shallow, about 0.12 eV from the valence-band top by a hydrogen-like model (shallow, about 0.11 eV from the valence-band top by a hydrogen-like model). VASP's values are in brackets. Any hydrogen-like estimate comes from our DFT code's own mass. The gap, the step from the supercell's k-point to the true valence-band top and the permittivity weren't repeated. Our DFT code's orbitals weren't examined, so VASP's runs decide which states count. A shallow level is a hydrogen-like estimate, and the search for a deeper state wasn't repeated."], "run_times": {"this_calculation": ["Our DFT code, HSE06 single point, 4 runs (48 atoms, 1 k-point): from 78 s (charged cell) to 2.6 min (spin-polarised) on 16 vCPUs, summing to 7.1 min.", "pydefect, finite-size charge corrections, 2 runs: 3 s each on 4 vCPUs (AMD EPYC).", "Our DFT code, r²SCAN+rVV10 single point with band energies (8 atoms, 5×5×5 k-mesh, bands at 26 k-points): 10 s on 4 vCPUs (AMD EPYC).", "Together these used 1.9 vCPU-hours."]}}], "notes_on_the_results": {"notes": ["VASP then ran HSE06 on three of the defect's structures and on the perfect cell, with the atoms held. Those are the states that were stable in r²SCAN or might become so, and the hybrid hasn't tested any other charge. The valence-band top is the perfect cell's highest level, moved by r²SCAN's step from its k-point to the true top, and the gap of 2.0 eV is HSE06's by our DFT code. These values leave out spin–orbit coupling, which narrows the ground state's gap by 0.26 eV.", "As the Fermi level rises through the gap, the defect's charge goes from +1 to 0, then −1. (+1/0) lies 0.06 eV above the valence-band top and 1.94 eV below the conduction-band bottom. (0/−1) is shallow: no deeper state of its hole was found, and a hydrogen-like model with a calculated band mass of 0.75 free-electron masses binds it by roughly 0.11 eV.", "Counting from the valence-band top, the study from r²SCAN+rVV10's energies, in the same gap, has (0/−1) at 0.15 eV. That study's energy at a charge of 0 isn't plain r²SCAN's, whose self-interaction tends to spread a carrier. The trapped hole's energy is taken from its orbital, as calculated in the same structure without that carrier.", "At a charge of −1, it has 4 Te at 2.74 Å, where Cd had 4 Te at 2.82 Å. At a charge of +1, it has 4 Te at 2.62 to 2.79 Å, where Cd had 4 Te at 2.82 Å, and lies 0.5 Å off the site, and 2 Te atoms have moved 0.9 Å off their sites.", "No starting structure put a second hole into the first one's distortion, so a state with two may lie lower than any here, which would deepen its level or add one.", "A shallow level's depth isn't the hybrid's own, since the model takes its mass and permittivity from the study in r²SCAN. The level (+1/0) lies so near the valence-band top that the charge +1 may not be stable."]}, "run_times": {"this_property": ["Our DFT code, r²SCAN single point, 2 runs (8 atoms): 6 s (32 k-points) and 10 s (128 k-points) on 4 vCPUs (AMD EPYC).", "Our DFT code, r²SCAN single point with band energies, 3 runs (8 atoms): from 8 s (32 k-points, bands at 8 k-points) to 9 s (32 k-points, bands at 19 k-points) on 4 vCPUs (AMD EPYC), summing to 25 s.", "Our DFT code, HSE06 single point with band energies (8 atoms, 32 k-points, bands at 1 k-point): 18 s on 16 vCPUs (AMD EPYC).", "Our DFT code, r²SCAN DFPT Γ-point phonons, permittivity and Born charges with their ground state (8 atoms, 54 k-points, 54-point k-mesh for the density and further k-points of its own for the field's response): 40 s on 16 vCPUs (AMD EPYC).", "pydefect, finite-size charge corrections, 13 runs: 2 to 3 s each on 4 vCPUs, summing to 28 s.", "Its runs, timed or not, include those on the perfect crystal, and the semilocal search for the defect's structures."]}}